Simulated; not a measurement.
{"formula": "CrFeAs", "space_group": "P-62m", "property": "plasma frequency and Fermi velocity", "method": {"name": "r²SCAN", "program": "The DFT code and BoltzTraP2 26.3.1", "known_error": "In our tests on 28 metals, its plasma frequencies missed the measured ones by 13% in the median and were mostly too high, most of all in the magnets Fe and FeSn, at 1.7 and 2.6 times the measured."}, "notes": ["BoltzTraP2 interpolated the bands from 351 irreducible k-points. The sums over the Fermi surface are at 300 K, without spin–orbit coupling. The plasma frequency is Drude's, unscreened. All electrons are taken to have one mean free path λ, which isn't calculated. Correlations that make electrons heavier are left out.", "These are the figures of the magnetic order that is given, and can change much with that order.", "The remaining notes are on the crystal's structure and ground state.", "r²SCAN puts the magnetic metals Cr, Fe and Co too low in energy beside many of their compounds, so one that has been made can seem unstable, most of all where that element is among its competing phases.", "r²SCAN can give a metal moments that are too large, or that the real one lacks, and can choose the wrong order.", "r²SCAN's large moments on Cr made several metals' volumes over 5% too large in our tests."], "caution": "The crystal's structure or ground state is in some doubt; see the notes after the results.", "structure": {"cell": {"a": 6.218, "c": 3.903}, "sites": [["Cr", "3f", 0.4155, 0, 0], ["Fe", "3g", 0.7601, 0, 0.5], ["As", "1a", 0, 0, 0], ["As", "2d", "1/3", "2/3", 0.5]], "relaxed_in": "r²SCAN", "starting_structure": "a calculated one from the Materials Project"}, "values": {"plasma_frequency_eV": 1.96, "rms_fermi_velocity_1e5_m_per_s": 1.73, "resistivity_times_mean_free_path_1e-16_ohm_m2": 28.1, "lowest_plasma_frequency_eV": 1.93, "highest_plasma_frequency_eV": 2.02, "resistivity_times_mean_free_path_along_best_axis_1e-16_ohm_m2": 24.6, "resistivity_times_mean_free_path_along_worst_axis_1e-16_ohm_m2": 30.2, "spin_polarisation_of_current_percent": -31}, "measured": ["Measured: plasma energy 0.879 eV (along c, 6 K, reflectance).", "Measured: plasma energy 1.46 eV (in the basal plane, 6 K, reflectance)."], "ground_state": {"method": "r²SCAN", "program": "dft", "energy_above_hull_meV_per_atom": 127, "magnetic_order": "ferrimagnetic"}, "notes_on_the_results": {"notes": ["The plasma frequency is 1.93 eV in the ab plane and 2.02 along c, with a root mean square of 1.96.", "The resistivity times λ is 30.2 × 10⁻¹⁶ Ω m² in the ab plane and 24.6 along c, with a harmonic mean of 28.1.", "The mean plasma frequency is 1.15 eV for the majority spin and 1.59 eV for the minority spin, which add in squares. In these sums the two spins have 0.57 and 0.15 states per eV and atom, with root-mean-square velocities of 1.14 and 3.09 × 10⁵ m/s. With one relaxation time, the current's spin polarisation is 31%, in favour of the minority spin.", "The remaining notes are on the crystal's structure and ground state.", "Another structure of this formula, one built by analogy with a form of CrFeP, in space group Pnma, lies 15 meV per atom below the crystal."]}, "run_times": {"this_property": ["r²SCAN single point with band energies, 5 runs (9 atoms, 832 k-points, spin-polarised): from 18 s (bands at 70 k-points) to 99 s (bands at 351 k-points) on 16 vCPUs, summing to 5.0 min.", "BoltzTraP2, band interpolation and Boltzmann transport, 3 runs (9 atoms, 9 bands): from 4 s (70 irreducible k-points) to 8 s (351 irreducible k-points) on 4 vCPUs (AMD EPYC), summing to 16 s.", "Together these used 82 vCPU-minutes."]}}